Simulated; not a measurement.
{"formula": "Hf2CrRh", "space_group": "P4/mmm", "property": "optical response and colour of a metal", "method": {"name": "r²SCAN", "program": "dft", "known_error": "In our tests on 21 metals, its reflectance near 633 nm missed the measured one by 4 percentage points in the median, but by 19 to 28 in copper, TiN and AuAl₂, and in an earlier test by 38 in VN."}, "notes": ["The spectrum is that of independent particles, without local fields or spin–orbit coupling. The free electrons' damping isn't calculated, but taken as 0.1 eV. The transitions between bands are smeared by 0.1 eV, and their lifetimes, which would smooth peaks and dips, are left out.", "A reflectance is a flat surface's at normal incidence, and the colour is that of its mirror reflection in daylight. They and ε are means over polarisations. The film is free-standing and has that mean ε, and the sunlight is AM1.5G. The sphere is far smaller than the wavelength, and a value for a range is a mean over photon energy. The dip is the lowest clear local minimum from 390 to 750 nm, and its place is only rough.", "These are the figures of the magnetic order that is given, and can change much with that order. The plasma energy and colour can be far off if the moments are false.", "The lowest plasmon is taken as the first energy at which ε₁ rises through zero with an ε₂ under 2, or under 5 if that zero is sharp. The strongest peak of energy loss can lie far higher. Over 8 eV ε₁ often grazes zero, so the plasmon can be many eV wide, and another zero could have counted. Its energy hasn't been tested against measurement.", "The remaining notes are on the crystal's structure and ground state.", "r²SCAN puts the magnetic metals Cr, Fe and Co too low in energy beside many of their compounds, so one that has been made can seem unstable, most of all where that element is among its competing phases.", "r²SCAN can give a metal moments that are too large, or that the real one lacks, and can choose the wrong order."], "caution": "The crystal's structure or ground state is in some doubt; see the notes after the results.", "values": {"unscreened_plasma_energy_of_free_electrons_eV": 3.77, "least_unscreened_plasma_energy_over_polarisations_eV": 2.79, "polarisation_of_plasmon_and_onset": "across c", "lowest_plasmon_eV": 13.22, "interband_onset_eV": null, "reflectance_percent": {"450 nm": 45, "550 nm": 47, "633 nm": 51, "650 nm": 52}, "permittivity_at_633_nm": {"ε1": 0.47, "ε2": 17}, "dip_in_reflectance": {"wavelength_nm": 440, "reflectance_percent": 45}, "interband_ε2": {"0.5 eV": 59, "0.75 eV": 53, "1 eV": 43, "1.25 eV": 31, "1.5 eV": 25, "2 eV": 17, "3 eV": 16, "5 eV": 11}, "colour_CIELAB": {"L*": 75, "a*": 2, "b*": 2, "C*": 3}, "sunlight_absorbed_by_an_opaque_piece_percent": 43, "daylight_through_a_10_nm_film_percent": 27, "width_of_hyperbolic_range_eV": 0.0, "absorption_of_a_small_sphere_in_water_um2_per_um3": {"400 to 700 nm": 14, "700 to 1350 nm": 5.1}, "mean_interband_ε2_from_800_to_2500_nm": 41}, "structure": {"cell": {"a": 3.222, "c": 6.516}, "sites": [["Hf", "2g", 0, 0, 0.2473], ["Cr", "1c", 0.5, 0.5, 0], ["Rh", "1d", 0.5, 0.5, 0.5]], "relaxed_in": "r²SCAN", "starting_structure": "a calculated one from the Alexandria database"}, "ground_state": {"method": "r²SCAN", "program": "dft", "energy_above_hull_meV_per_atom": 45, "magnetic_order": "ferromagnetic", "kind_of_order_is_decided_in_this_method": false}, "notes_on_the_results": {"notes": ["The free electrons' plasma energy is 3.77 eV (4.2 across c and 2.8 along c). The plasmon is given for light polarised across c, where the crystal conducts best. That polarisation's ε₁ first rises through zero at 2.06 eV, but with an ε₂ of 16 that is too damped to count as a plasmon. The lowest zero that is sharp, or has little loss, is the plasmon at 13.22 eV.", "For light polarised across c, the ε₂ of the transitions between bands is already over 1 at 0.3 eV, the lowest energy that is looked at, so no onset is given. A clear window, in which it stays under 1 just above the plasmon, is looked for only where the plasmon lies under 5 eV.", "At 633 nm, by axis, ε is −0.79 + 17i across c and 3.0 + 18i along c. Depending on the polarisation, it reflects 52% across c and 49% along c, a contrast of 3 points.", "The absorption of a small sphere of it in water has no strong, clear peak between 0.5 and 5 eV, but rises to 45 μm² per μm³ by 5 eV. The sphere's plasmon needs ε₁ near −3.5 and a small ε₂.", "From 1.17 eV to 2.06 eV, ε₁ is negative for one polarisation and positive for another, and that is the widest of several such stretches. But to count as hyperbolic it has to be larger in size than ε₂ in both, and no such range is 0.05 eV wide. Within that stretch it comes nearest at 1.48 eV, where ε is −6.0 + 25i across c and 4.1 + 27i along c.", "The remaining notes are on the crystal's structure and ground state.", "The magnetic order is undecided, since the lowest states are too close to rank with confidence."]}, "run_times": {"this_property": ["r²SCAN single point with independent-particle optics (4 atoms, 3,468 k-points, 1,734-point k-mesh for the optics, 84 bands, k·p interpolation between the k-points, spin-polarised): 1.8 min on 4 vCPUs (AMD EPYC)."]}}